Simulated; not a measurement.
{"formula": "Au2Al", "space_group": "Pnnm", "property": "surface energy and work function", "of": {"face": "(0 1 0)", "termination": "Au, with Al at 0.19 Å beneath it as cut"}, "method": {"name": "r²SCAN on a slab", "program": "dft", "known_error": "In our r²SCAN tests, work functions were 0.2 eV too low on average and up to 0.7 (37 faces of 16 crystals), and five elements' mean surface energies within 21% of measurement; compounds' are untested."}, "notes": ["The surface stress is rough: in our test on one face of a metal, it went from 0.8 to 1.9 N/m with the mesh and the thickness.", "The cut breaks 27.8 Au–Al (2.71 to 2.76 Å) and 20.8 Au–Au (2.92 to 3.10 Å) bonds per nm², for the two new faces together.", "The slab is bare and stoichiometric. A learned potential (PET-OMat) chose its cut and starting positions, from which r²SCAN relaxed it, with its middle held. A reconstruction may have been missed, and no other thickness was tried.", "The values leave out spin–orbit coupling."], "caution": "The crystal's structure or ground state is in some doubt; see the notes after the results.", "values": {"surface_energy_J_per_m2": 1.16, "work_function_eV": 4.6, "tensile_surface_stress_averaged_over_directions_N_per_m": -0.4, "outer_atoms_move_out_from_slab_middle_A": {"Au": -0.19}}, "structure": {"cell": {"a": 8.924, "b": 17.114, "c": 3.225}, "sites": [["Au", "4g", 0.3264, 0.4046, 0], ["Au", "4g", 0.3306, 0.7871, 0], ["Au", "4g", 0.3446, 0.0143, 0], ["Au", "4g", 0.3615, 0.1863, 0], ["Au", "4g", 0.3652, 0.6068, 0], ["Al", "2a", 0, 0, 0], ["Al", "4g", 0.0218, 0.7981, 0], ["Al", "4g", 0.0296, 0.4015, 0]], "relaxed_in": "r²SCAN", "starting_structure": "a calculated one from the Materials Project", "slab": {"atoms": 30, "thickness_A": 17.1, "surface_cell": {"a": 3.22, "b": 8.92, "gamma": 90.0}}}, "ground_state": {"method": "r²SCAN", "program": "dft", "energy_above_hull_meV_per_atom": 9, "magnetic_order": "none"}, "notes_on_the_results": {"notes": ["The remaining notes are on the crystal's structure and ground state.", "Another structure of this formula, one built by analogy in space group Cmc2_1, lies 5 meV per atom below the crystal."]}, "run_times": {"this_property": ["The learned potential PET-OMat, first guess at the structure, which DFT may not use (30 atoms): 11 s on 4 vCPUs (AMD EPYC).", "The learned potential PET-OMat, screening and relaxations of candidate slabs, 6 runs: from 10 s (at most 112 atoms) to 6.9 min (at most 146 atoms, 5 faces) on 16 vCPUs (AMD EPYC), summing to 15 min.", "r²SCAN relaxation in a fixed cell, 4 runs (cell with vacuum): from 92 s (30 atoms, 60 k-points, 5 steps) to 15 min (120 atoms, 10 k-points, 7 steps) on 16 vCPUs (Intel Xeon), summing to 23 min.", "r²SCAN single point, 7 runs: from 48 s (30 atoms, 119 k-points, cell with vacuum) to 7.3 min (120 atoms, 21 k-points, cell with vacuum) on 16 vCPUs, summing to 17 min.", "Together these used 15 vCPU-hours.", "These runs were for 4 cuts of its faces together."]}}